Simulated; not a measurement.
{"formula": "CrRu3", "space_group": "Imm2", "property": "relaxed structure and formation energy", "method": {"name": "r²SCAN", "program": "dft", "known_error": "On magnetic metals in our tests, it missed measured formation enthalpies by 0.08 eV per atom and volumes by 2% on average. Its competing phases and elements may have used any of our builds. Put on one zero, their energies agreed within 0.13 meV per atom in nine of ten, but about one magnetic run in fifty ended in another state."}, "notes": ["A learned potential took the relaxation's first steps, and DFT finished it. No distortion of lower symmetry was looked for, except any that an order of spins or orbitals brings, so the crystal may be unstable against one.", "The hull is built from a list of measured and predicted phases of these elements, in the same method. Most of those were relaxed by a learned potential and then loosely by DFT, which in a few left the potential's cell as it was.", "In our tests the cohesive energies of 22 transition metals missed by 0.4 eV per atom on average, and a compound carries its elements' errors in proportion.", "The states at the Fermi level are averaged over about 0.1 eV.", "A label such as Ru1 counts that element's sites, in the structure's order.", "The formation energy is relative to antiferromagnetic bcc Cr and hcp Ru.", "r²SCAN puts the magnetic metals Cr, Fe and Co too low in energy beside many of their compounds, so one that has been made can seem unstable, most of all where that element is among its competing phases. In our tests, the formation energies of CoSb, Co₂P, Zr₂Co, HfCo₂, FeGe, FeSi and Cr₃Si lay about 0.1 to 0.2 eV per atom above measured ones, but those of Pt's alloys with Cr or Fe (CrPt₃, FePt, FePt₃ and Fe₃Pt) lay about as far below.", "r²SCAN can give a metal moments that are too large, or that the real one lacks, and can choose the wrong order."], "caution": "Some of these results are doubtful; see the notes after them.", "values": {"formation_energy_eV_per_atom": 0.039, "energy_above_hull_meV_per_atom": 39, "cohesive_energy_eV_per_atom": 5.56, "band_gap_eV": 0.0, "states_at_fermi_level_per_eV_per_atom": 0.8, "unenhanced_sommerfeld_coefficient_mJ_per_K2_per_mol_of_atoms": 1.88, "density_g_per_cm3": 11.03, "volume_Å3_per_atom": 13.37, "magnetic_order": "antiferromagnetic", "kind_of_order_is_decided_in_this_method": true, "net_moment_μB_per_formula_unit": 0.0, "dimensions_of_bonding": 3, "is_polar": true, "nearest_neighbours_Å": {"Cr–Ru": 2.61, "Ru–Ru": 2.63}, "neighbours": {"Cr": "10 Ru at 2.61 to 2.70 Å and 2 Cr at 2.69 Å [anticuboctahedron]", "Ru1": "8 Ru (4 at 2.63, 2 at 2.64 and 2 at 2.69 Å) and 4 Cr (2 at 2.68 and 2 at 2.70 Å) [anticuboctahedron]", "Ru2": "3 Cr (1 at 2.61 and 2 at 2.66 Å) and 9 Ru (2 at 2.63, 1 at 2.64 and 6 at 2.69 Å) [anticuboctahedron]"}, "lowest_mixture_of_other_formulas": [{"formula": "Ru", "share_of_atoms": 0.75}, {"formula": "Cr", "share_of_atoms": 0.25}], "energy_above_that_mixture_meV_per_atom": 39}, "structure": {"cell": {"a": 2.692, "b": 8.535, "c": 4.657}, "sites": [["Cr", "2a", 0, 0, 0], ["Ru", "2b", 0, 0.5, 0.0025], ["Ru", "4d", 0, 0.2486, 0.6722]], "relaxed_in": "r²SCAN", "before_relaxation": {"source": "a calculated one from the Alexandria database", "space_group": "Imm2", "cell": {"a": 2.707, "b": 8.506, "c": 4.659}, "sites": [["Cr", "2a", 0, 0, 0], ["Ru", "2b", 0, 0.5, 0.0085], ["Ru", "4d", 0, 0.2539, 0.6705]]}}, "notes_on_the_results": {"notes": ["Another structure of this formula, one built by analogy with a form of MnRu₃, in space group P6_3/mmc, lies 3 meV per atom above the crystal, which counts as a tie, and has nearly the same volume.", "In its magnetic order, a distortion strains the crystal by up to 0.4% and shifts atoms by up to 0.04 Å, which is averaged out in the structure that is given."]}, "run_times": {"relaxation_and_ground_state": ["The learned potential PET-OMat, first guess at the structure, which DFT may not use (4 atoms): 7 s on 4 vCPUs (Intel Xeon).", "r²SCAN single point, 2 runs (4 atoms, spin-polarised): 18 s (192 k-points) and 59 s (960 k-points, light settings) on 4 vCPUs (AMD EPYC).", "r²SCAN relaxation, 4 runs (spin-polarised): from 12 s (4 atoms, 768 k-points, 6 steps) to 35 s (4 atoms, 3,840 k-points, 6 steps) on 16 vCPUs (AMD EPYC), summing to 97 s.", "r²SCAN single point, 5 runs (light settings): from 9 s (4 atoms, 960 k-points) to 25 s (8 atoms, 480 k-points, spin-polarised) on 4 vCPUs (AMD EPYC), summing to 86 s.", "r²SCAN single point, 8 runs (spin-polarised): from 13 s (8 atoms, 512 k-points, light settings) to 47 s (16 atoms, 256 k-points, light settings) on 16 vCPUs (AMD EPYC), summing to 3.3 min.", "r²SCAN single point with band energies (8 atoms, 900 k-points, bands at 583 k-points, spin-polarised): 51 s on 16 vCPUs (AMD EPYC).", "Together these used 1.7 vCPU-hours."]}}